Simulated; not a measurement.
{"formula": "Hf11Ga10", "space_group": "I4/mmm", "property": "relaxed structure and formation energy", "method": {"name": "r²SCAN", "program": "dft", "known_error": "On alloys and other crystals with few anions or none in our tests, it missed measured formation enthalpies by 0.05 eV per atom and volumes by 1.5% on average. Its competing phases and elements may have used any of our builds. Put on one zero, their energies agreed within 0.13 meV per atom in nine of ten, but about one magnetic run in fifty ended in another state."}, "notes": ["A learned potential took the relaxation's first steps, and DFT finished it. No distortion of lower symmetry was looked for, except any that an order of spins or orbitals brings, so the crystal may be unstable against one.", "The values with spin–orbit coupling rest on a further run, with no atom moved. All the others leave it out.", "The hull is built from a list of measured and predicted phases of these elements, in the same method. Most of those were relaxed by a learned potential and then loosely by DFT, which in a few left the potential's cell as it was.", "In our tests the cohesive energies of 22 transition metals missed by 0.4 eV per atom on average, and a compound carries its elements' errors in proportion.", "The states at the Fermi level are averaged over about 0.1 eV.", "A label such as Hf1 counts that element's sites, in the structure's order.", "The formation energy is relative to hcp Hf and α-Ga.", "Our list of phases has no other structure of this formula, so none was compared."], "structure": {"cell": {"a": 10.291, "c": 14.684}, "sites": [["Hf", "4e", 0, 0, 0.3233], ["Hf", "8h", 0.1753, 0.1753, 0], ["Hf", "16n", 0, 0.2509, 0.1883], ["Hf", "16n", 0, 0.3337, 0.3965], ["Ga", "4d", 0, 0.5, 0.25], ["Ga", "4e", 0, 0, 0.1079], ["Ga", "8h", 0.373, 0.373, 0], ["Ga", "8i", 0.3569, 0, 0], ["Ga", "16m", 0.2067, 0.2067, 0.3269]], "relaxed_in": "r²SCAN", "before_relaxation": {"source": "a measured one from the Crystallography Open Database", "space_group": "I4/mmm", "cell": {"a": 10.282, "c": 14.73}, "sites": [["Hf", "4e", 0, 0, 0.316], ["Hf", "8h", 0.1744, 0.1744, 0], ["Hf", "16n", 0, 0.2525, 0.1884], ["Hf", "16n", 0, 0.3317, 0.3935], ["Ga", "4d", 0, 0.5, 0.25], ["Ga", "4e", 0, 0, 0.11], ["Ga", "8h", 0.373, 0.373, 0], ["Ga", "8i", 0.357, 0, 0], ["Ga", "16m", 0.205, 0.205, 0.323]]}}, "values": {"formation_energy_eV_per_atom": -0.565, "energy_above_hull_meV_per_atom": 22, "cohesive_energy_eV_per_atom": 5.25, "band_gap_eV": 0.0, "states_at_fermi_level_per_eV_per_atom": 0.46, "unenhanced_sommerfeld_coefficient_mJ_per_K2_per_mol_of_atoms": 1.07, "density_g_per_cm3": 11.36, "volume_Å3_per_atom": 18.51, "magnetic_order": "none", "formation_energy_with_spin_orbit_eV_per_atom": -0.566, "band_gap_with_spin_orbit_eV": 0.0, "states_at_fermi_level_with_spin_orbit_per_eV_per_atom": 0.47, "dimensions_of_bonding": 3, "is_polar": false, "nearest_neighbours_Å": {"Ga–Ga": 2.58, "Hf–Ga": 2.6}, "neighbours": {"Hf1": "9 Ga (4 at 3.01, 1 at 3.16 and 4 at 3.19 Å) and 8 Hf (4 at 3.25 and 4 at 3.60 Å)", "Hf2": "7 Ga at 2.60 to 3.07 Å and 4 Hf at 3.39 Å", "Hf3": "7 Ga at 2.72 to 3.06 Å and 8 Hf at 3.17 to 3.65 Å", "Hf4": "7 Ga at 2.70 to 2.92 Å and 8 Hf at 3.04 to 3.67 Å", "Ga1": "8 Hf (4 at 2.72 and 4 at 2.75 Å) [triangular dodecahedron]", "Ga2": "9 Hf (4 at 2.84, 4 at 3.00 and 1 at 3.16 Å) and 1 Ga at 3.17 Å", "Ga3": "4 Ga (2 at 2.61 and 2 at 2.79 Å) and 7 Hf (1 at 2.88, 4 at 2.92 and 2 at 3.19 Å)", "Ga4": "8 Hf (2 at 2.60, 4 at 2.72 and 2 at 2.97 Å) and 1 Ga at 2.94 Å", "Ga5": "2 Ga at 2.58 and 2.79 Å and 8 Hf at 2.70 to 3.07 Å"}, "lowest_mixture_of_other_formulas": [{"formula": "HfGa", "space_group": "I4_1/amd", "share_of_atoms": 0.809, "formation_energy_eV_per_atom": -0.604, "structure_is_by_analogy": true}, {"formula": "Hf5Ga3", "space_group": "P6_3/mcm", "share_of_atoms": 0.191, "formation_energy_eV_per_atom": -0.513, "structure_is_from": "the Materials Project"}], "energy_above_that_mixture_meV_per_atom": 22}, "measured": ["Measured at an unlisted temperature: a = 10.282 Å and c = 14.730 Å (Izvestiya Akademii Nauk SSSR, Metally, page 200, 1989; COD 1522469). The relaxed volume is 0.1% smaller. In the measured cell, the relaxed fractional coordinates put every atom within 0.11 Å of its measured place.", "Measured: volume 18.54 Å³/atom (diffraction)."], "notes_on_the_results": {"notes": ["The HfGa in the mixture lies 29 meV per atom below a measured form, which is in space group Pbcm (COD 1522450).", "The relaxed crystal is itself among the listed phases, one from the Materials Project, and the Materials Project or the COD lists a sample in its space group.", "No lower state came from starting with parallel or opposed spins."]}, "run_times": {"relaxation_and_ground_state": ["The learned potential PET-MAD, first guess at the structure, which DFT may not use (42 atoms): 9 s on 4 vCPUs (Intel Xeon).", "r²SCAN single point, 12 runs (42 atoms): from 56 s (4×4×4 k-mesh, light settings) to 3.6 min (75 k-points, spin-polarised, light settings) on 4 vCPUs, summing to 24 min.", "r²SCAN single point (84 atoms, 32 k-points, spin-polarised, light settings): 8 s on one H100 GPU.", "r²SCAN relaxation (42 atoms, 75 k-points, 4 steps): 99 s on 4 vCPUs (Intel Xeon).", "r²SCAN single point with band energies (42 atoms, 75 k-points, bands at 59 k-points): 2.8 min on 4 vCPUs (Intel Xeon 6975P-C).", "r²SCAN single point with density of states (42 atoms, 3×3×3 k-mesh, 6×6×6 k-mesh for the density of states): 95 s on 4 vCPUs (Intel Xeon 6975P-C).", "r²SCAN+SOC single point with density of states (42 atoms, 3×3×3 k-mesh, 6×6×6 k-mesh for the density of states): 2.5 min on 16 vCPUs (AMD EPYC).", "Together these used 2.7 vCPU-hours and 8 s of an H100."]}}